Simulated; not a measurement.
{"formula": "Mg3AgIn12", "space_group": "P4/mmm", "property": "optical response and colour of a metal", "method": {"name": "r²SCAN", "program": "dft", "known_error": "In our tests on 21 metals, its reflectance near 633 nm missed the measured one by 4 percentage points in the median, but by 19 to 28 in copper, TiN and AuAl₂, and in an earlier test by 38 in VN."}, "notes": ["The spectrum is that of independent particles, without local fields or spin–orbit coupling. The free electrons' damping isn't calculated, but taken as 0.1 eV. The transitions between bands are smeared by 0.1 eV, and their lifetimes, which would smooth peaks and dips, are left out.", "A reflectance is a flat surface's at normal incidence, and the colour is that of its mirror reflection in daylight. They and ε are means over polarisations. The film is free-standing and has that mean ε, and the sunlight is AM1.5G. The sphere is far smaller than the wavelength, and a value for a range is a mean over photon energy.", "The lowest plasmon is taken as the first energy at which ε₁ rises through zero with an ε₂ under 2, or under 5 if that zero is sharp. The strongest peak of energy loss can lie far higher. Over 8 eV ε₁ often grazes zero, so the plasmon can be many eV wide, and another zero could have counted. Its energy hasn't been tested against measurement."], "values": {"unscreened_plasma_energy_of_free_electrons_eV": 8.29, "least_unscreened_plasma_energy_over_polarisations_eV": 8.06, "polarisation_of_plasmon_and_onset": "none, as they are those of the mean ε", "lowest_plasmon_eV": 11.28, "interband_onset_eV": null, "reflectance_percent": {"450 nm": 89, "550 nm": 90, "633 nm": 89, "650 nm": 89}, "permittivity_at_633_nm": {"ε1": -41, "ε2": 17}, "interband_ε2": {"0.5 eV": 98, "0.75 eV": 116, "1 eV": 102, "1.25 eV": 50, "1.5 eV": 31, "2 eV": 15, "3 eV": 4.3, "5 eV": 1.1}, "plasmonic_quality_−ε1/ε2_at_633_nm": 2.4, "colour_CIELAB": {"L*": 96, "a*": 0, "b*": 0, "C*": 0}, "sunlight_absorbed_by_an_opaque_piece_percent": 11, "daylight_through_a_10_nm_film_percent": 15, "width_of_hyperbolic_range_eV": 0.0, "absorption_of_a_small_sphere_in_water_um2_per_um3": {"400 to 700 nm": 3.9, "700 to 1350 nm": 0.96}, "mean_interband_ε2_from_800_to_2500_nm": 80}, "structure": {"cell": {"a": 4.584, "c": 18.314}, "sites": [["Mg", "1a", 0, 0, 0], ["Mg", "2g", 0, 0, 0.2517], ["Ag", "1b", 0, 0, 0.5], ["In", "1c", 0.5, 0.5, 0], ["In", "1d", 0.5, 0.5, 0.5], ["In", "2h", 0.5, 0.5, 0.2514], ["In", "4i", 0, 0.5, 0.126], ["In", "4i", 0, 0.5, 0.3786]], "relaxed_in": "r²SCAN", "starting_structure": "a calculated one from the Alexandria database"}, "ground_state": {"method": "r²SCAN", "program": "dft", "energy_above_hull_meV_per_atom": 33, "magnetic_order": "none"}, "notes_on_the_results": {"notes": ["The free electrons' plasma energy is 8.29 eV (8.4 across c and 8.1 along c). With the transitions between bands, the lowest plasmon lies at 11.28 eV, where the mean ε₁ rises through zero and ε₂, with the free electrons' part, is 0.15.", "The mean ε₂ of the transitions between bands is already over 1 at 0.3 eV, the lowest energy that is looked at, so no onset is given. A clear window, in which it stays under 1 just above the plasmon, is looked for only where the plasmon lies under 5 eV.", "The absorption of a small sphere of it in water has no strong, clear peak between 0.5 and 5 eV, but rises to 110 μm² per μm³ by 5 eV. The sphere's plasmon needs ε₁ near −3.5 and a small ε₂."]}, "run_times": {"this_property": ["r²SCAN single point with independent-particle optics (16 atoms, 196 k-points, 98-point k-mesh for the optics, 214 bands, k·p interpolation between the k-points): 4.4 min on 4 vCPUs (Intel Xeon)."]}}